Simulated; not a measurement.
{"material": "amorphous ZnSnO₃", "defect": "Mg in place of Zn", "method": "These results are calculated by density functional theory, in the hybrid HSE06 unless a key names another functional. The film is modelled by 6 periodic cells, with no surface, which were chosen from 8 for a low energy and a wide gap. First the learned potential PET-MAD-S 1.6 quenched them from the melt at about 60 K/ps, with springs to keep hot anions from pairing. r²SCAN then aged each by keeping whichever of over 100 local disturbances lowered it, and r²SCAN+rVV10 relaxed it to zero stress. Plain r²SCAN then relaxed its atoms once more. Each site is a random Zn atom of a cell. The film only relaxes about the defect, and isn't melted or annealed with it, so an impurity that was there during growth may be bonded otherwise. Our plane-wave PAW DFT code relaxed each charge at fixed volume and spin, first in r²SCAN (500 eV) from distorted starts and from the neighbouring charges' structures, and then in HSE06 (450 eV) from the best of those, at the k-point (¼, ¼, ¼), with Γ too for the band edges. Spin–orbit coupling and zero-point motion are left out. Charged cells have Kumagai and Oba's correction, and vertical levels that of Gake et al., both in our own code, with the film's dielectric constants from perturbation theory in r²SCAN, at Γ in one to three of its cells.", "known_error": "In our tests, mostly on vacancies, H and main-group guests in oxides and nitrides, a site's thermodynamic level in HSE06 moved by 0.05 eV in VASP at the same structures (root mean square), by 0.2 in a cell four times as large, and by 0.2 with 60% more starts, which moved a mean of six sites by 0.1. Most hardly moved, and a few by 1 eV or more. Those starts moved HSE06's vertical levels by 0.4 eV, and formation energies in both HSE06 and r²SCAN by 0.2, apart from two sites in Si₃N₄. Where we compared them, HSE06's gaps of such cells lay from about 1.5 eV under measured ones (SiO₂ and AlN) to about 1 over (Nb₂O₅), so whether a level near an edge is in a real film's gap isn't settled.", "check_against_measurements": "In HSE06, eleven vertical levels in amorphous oxides were 0.9 eV from measured absorption, photoemission and detrapping energies (root mean square), which misses our bar of 0.6, though an absorption also has the attraction that these leave out. The error in a change was 1.2 eV, against 2.1 for predicting none. HSE06's thermodynamic levels in two silicate glasses failed against redox potentials in melts: under 80% of pairs were in order, and changes were worse than predicting none. A melt compensates each charge and these cells don't, and the errors follow the defect's charge, by about 1 eV for each unit.", "definitions": "A level is the Fermi level at which two relaxed charges are equal in energy, whatever barrier lies between them. A vertical level keeps the atoms of its first charge, and has no attraction between electron and hole. Each method's edges are its own highest filled and lowest empty levels of the same cell with nothing added. They can be tail states, and they and the film's own traps can lie on the miscoordinated atoms that a fast quench leaves. U is the level at which a charge gains an electron less that at which it loses one. It is given only at sites where every carrier is on or beside the defect, and the spin on the Mg changes in both steps with no bond between anions made or broken, so its mean needn't be the difference of the mean levels. A carrier counts as spread if under about half of it lies in a sphere of 15 atoms' volume. So small a cell can't hold a shallow, hydrogen-like state. A state with no unpaired electron is spin-restricted. Each method has its own state of each charge, which is the lowest that it found, except that one with a spread carrier has to be 0.7 eV lower to count, and one with a carrier trapped elsewhere 0.5 eV. Charges that weren't tried can be lower, as the film itself can trap further carriers. A bond is any contact within 0.45 Å of the covalent radii's sum that no third atom bridges at over 80°. Formation energies have the Fermi level at the method's own valence edge, and exchange atoms with hcp Mg and hcp Zn. They leave out what the glass itself gained, where undoing the defect shows a gain. If the Mg held all the change, its formal valence would be the charge plus 2. An atom's spin or share is that in its Voronoi cell.", "charges_tried": ["+1", "0", "−1"], "site": "2 of 6", "place_angstrom": [11.06, 4.34, 8.01], "bonds_of_the_Zn_that_was_there_in_r2scan": "O at 1.87, O at 1.92, O at 1.97, O at 2.09 Å", "the_host_cells_atoms_by_number_of_bonds_in_r2scan": {"O": {"3": 45, "4": 18}, "Sn": {"5": 6, "6": 15}, "Zn": {"3": 1, "4": 16, "5": 4}}, "structure_before_relaxing_made_from_the_r2scan_host": {"lattice_angstrom": [[10.832, 0.157, 0.045], [0.161, 10.828, 0.126], [0.05, 0.124, 10.786]], "positions_angstrom": {"O1": [7.28, -0.57, 0.47], "O2": [10.28, 3.53, 4.04], "O3": [2.62, 6.85, 2.33], "O4": [10.74, 2.54, 8.62], "O5": [5.34, 1.03, 0.39], "O6": [4.28, 2.23, 5.21], "O7": [0.46, 10.65, 7.97], "O8": [9.92, 6.3, 5.51], "O9": [4.39, 8.04, 4.31], "O10": [1.92, 6.47, 4.87], "O11": [2.83, 9.47, 8.55], "O12": [0.17, 2.83, 1.3], "O13": [7.66, 4.17, 1.11], "O14": [9.12, 6.74, 0.62], "O15": [7.57, 5.59, 3.53], "O16": [1.75, 1.35, 4.8], "O17": [0.41, 8.41, 3.28], "O18": [4.75, 5.29, 4.32], "O19": [4.87, 3.87, 10.19], "O20": [6.71, 4.65, 6.32], "O21": [9.94, 0.94, 10.78], "O22": [2.7, 4.18, 1.03], "O23": [7.06, 5.13, 9.09], "O24": [1.08, 6.51, 10.76], "O25": [10.76, 5.83, 2.49], "O26": [5.93, 1.9, 8.03], "O27": [9.7, 0.95, 5.51], "O28": [4.84, 3.27, 2.33], "O29": [9.82, 4.44, -0.44], "O30": [8.26, 7.7, 7.91], "O31": [2.02, 3.95, 3.64], "O32": [3.64, 6.99, 9.78], "O33": [3.99, 10.4, 5.9], "O34": [1.18, 4.23, 6.24], "O35": [2.93, 9.92, 3.08], "O36": [1.48, 7.09, 7.54], "O37": [-1.18, 8.91, 6.09], "O38": [4.21, 9.32, 0.66], "O39": [2.71, 1.56, 2.23], "O40": [9.89, 5.79, 8.17], "O41": [9.67, 9.1, 1.05], "O42": [6.54, 8.41, 2.37], "O43": [10.62, 8.41, 9.11], "O44": [4.95, 7.73, 7.36], "O45": [5.39, 0.21, 3.29], "O46": [6.78, 7.31, 10.35], "O47": [8.55, 10.86, 8.56], "O48": [5.07, 6.04, 1.7], "O49": [1.81, 4.07, 9.32], "O50": [3.94, 4.8, 7.3], "O51": [1.45, 9.39, 5.44], "O52": [8.63, 10.2, 3.62], "O53": [1.51, 9.02, 11.17], "O54": [6.7, 10.35, 6.12], "O55": [0.16, 11.2, 2.95], "O56": [2.75, 1.19, 10.45], "O57": [2.77, 1.43, 7.46], "O58": [6.71, 7.42, 5.26], "O59": [8.24, 1.8, 1.86], "O60": [7.07, 2.43, 4.32], "O61": [7.81, 2.42, 9.65], "O62": [5.51, -0.72, 8.87], "O63": [8.64, 2.92, 6.92], "Sn64": [5.4, 8.87, 5.83], "Sn65": [10.45, 10.08, 4.61], "Sn66": [9.1, 2.76, 0.29], "Sn67": [3.53, 0.73, 3.95], "Sn68": [3.55, 4.93, 2.71], "Sn69": [5.7, 10.12, 1.67], "Sn70": [0.89, 2.21, 3.1], "Sn71": [9.3, 10.88, 1.84], "Sn72": [7.09, 3.52, 8.0], "Sn73": [5.95, 6.79, 3.45], "Sn74": [2.37, 8.17, 3.92], "Sn75": [1.81, 7.9, 9.37], "Sn76": [9.7, 1.3, 7.5], "Sn77": [2.15, 10.49, 6.96], "Sn78": [0.85, 4.44, 0.28], "Sn79": [6.75, 0.69, 9.56], "Sn80": [0.47, 5.12, 4.43], "Sn81": [0.2, 7.51, 1.44], "Sn82": [3.96, 2.6, 11.47], "Sn83": [10.29, 7.51, 7.21], "Sn84": [8.54, 6.44, 9.51], "Zn85": [8.84, 2.72, 4.95], "Zn86": [5.46, 8.07, 9.18], "Zn87": [2.52, 2.88, 5.98], "Zn88": [5.37, 5.97, 6.77], "Zn89": [6.1, 5.05, 0.19], "Zn90": [3.61, 4.97, 9.21], "Zn91": [3.83, 7.4, 0.88], "Zn92": [5.63, 3.63, 4.93], "Zn93": [4.76, 1.12, 6.81], "Zn94": [10.32, 10.14, 9.84], "Zn95": [1.72, 2.03, 9.06], "Zn96": [7.82, 8.21, 0.88], "Zn97": [8.82, 5.42, 2.09], "Zn98": [2.51, 5.79, 6.59], "Zn99": [2.32, 10.43, 1.28], "Zn100": [7.88, -1.35, 7.1], "Zn101": [8.05, 5.95, 5.42], "Zn102": [3.93, 10.55, 9.74], "Zn103": [6.79, 3.03, 2.44], "Zn104": [7.26, 11.3, 4.49], "Mg105": [11.06, 4.34, 8.01]}}, "gap_in_hse06_ev": 2.52, "gap_in_r2scan_ev": 1.28, "levels": [{"charges": "+1/0", "above_valence_edge_in_hse06_ev": 0.47, "below_conduction_edge_in_hse06_ev": 2.04, "above_valence_edge_in_r2scan_ev": -0.02, "notes_on_hse06": ["Here the spin changes on the atoms beside the Mg, and hardly on the Mg itself."]}, {"charges": "0/−1", "above_valence_edge_in_hse06_ev": null, "below_conduction_edge_in_hse06_ev": null, "notes_on_hse06": ["Here there is no value, as a carrier is spread over the cell at charge −1."]}], "vertical_levels": [{"from_charge": "+1", "to_charge": "0", "above_valence_edge_in_hse06_ev": 2.09, "below_conduction_edge_in_hse06_ev": 0.42}], "states_in_hse06": [{"charge": "+1", "unpaired_electrons": 1, "carriers": "on or beside the defect", "lowest_of_the_charges_tried_at_fermi_levels": "below 0.47 eV", "formation_energy_in_r2scan_ev": -2.61, "correction_included_in_hse06_ev": 0.09, "bonds_of_the_added_Mg": "O at 1.91, O at 1.99, O at 2.01, O at 2.13, O at 2.17 Å", "atoms_with_most_spin": [{"atom": "O4", "spin": 0.55, "from_the_added_atom_angstrom": 2.0, "bonds": "Zn at 1.96, Mg at 2.01, Sn at 2.04 Å"}, {"atom": "O29", "spin": 0.34, "from_the_added_atom_angstrom": 2.2, "bonds": "Sn at 1.99, Sn at 2.06, Mg at 2.17 Å"}, {"atom": "O7", "spin": 0.1, "from_the_added_atom_angstrom": 4.2, "bonds": "Sn at 1.97, Sn at 1.99, Zn at 2.20 Å"}], "other_minima": [{"uncorrected_energy_over_this_in_hse06_ev": -0.05, "unpaired_electrons": 1, "carriers": "some trapped elsewhere in the film"}, {"uncorrected_energy_over_this_in_hse06_ev": 0.05, "unpaired_electrons": 1}], "unpaired_electrons_tried_in_either_method": [1], "starts": {"HSE06": 3, "r²SCAN": 14}, "largest_force_ev_per_angstrom": 0.037, "relaxed_positions_of_atoms_that_moved_over_0.15_angstrom": {"O7": [0.51, 10.82, 7.98], "O12": [0.09, 2.94, 1.36], "O14": [9.03, 6.56, 0.47], "O29": [10.02, 3.97, -0.81], "O30": [8.21, 7.72, 7.75], "O41": [9.65, 8.94, 1.14], "O46": [6.74, 7.51, 10.24], "O63": [8.82, 3.05, 7.01], "Sn84": [8.35, 6.58, 9.39], "Zn86": [5.35, 8.16, 9.11], "Zn89": [6.11, 4.86, 0.25], "Zn95": [1.89, 2.1, 9.01]}}, {"charge": "0", "unpaired_electrons": 0, "lowest_of_the_charges_tried_at_fermi_levels": "above 0.47 eV", "formation_energy_in_r2scan_ev": -2.63, "bonds_of_the_added_Mg": "O at 1.90, O at 1.91, O at 2.03, O at 2.07, O at 2.37 Å", "unpaired_electrons_tried_in_either_method": [0], "starts": {"HSE06": 2, "r²SCAN": 7}, "largest_force_ev_per_angstrom": 0.012, "relaxed_positions_of_atoms_that_moved_over_0.15_angstrom": {"O4": [10.83, 2.46, 8.52], "O29": [9.92, 4.3, -0.56]}}, {"charge": "−1", "unpaired_electrons": 1, "carriers": "some spread over the cell", "bonds_of_the_added_Mg": "O at 1.90, O at 1.91, O at 2.02, O at 2.07, O at 2.36 Å", "atoms_with_most_spin": [{"atom": "Sn69", "spin": 0.03, "from_the_added_atom_angstrom": 8.4, "bonds": "O at 1.97, O at 1.98, O at 2.02, O at 2.05, O at 2.10 Å"}], "unpaired_electrons_tried_in_either_method": [1], "starts": {"HSE06": 2, "r²SCAN": 10}, "largest_force_ev_per_angstrom": 0.011, "relaxed_positions_of_atoms_that_moved_over_0.15_angstrom": {"O29": [9.92, 4.31, -0.56]}}]}